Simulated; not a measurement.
{"reaction": "[RhCl₄(H₂O)₂]⁻ + Cl⁻ ⇌ [RhCl₅(H₂O)]²⁻ + H₂O", "what": "Binding of Cl⁻, to give Rh(III) with 5 × chloride, at a net charge of −2", "ligand": {"name": "chloride", "as_a_neutral_molecule": "HCl", "SMILES_without_its_movable_protons,_and_with_its_donors_numbered": "[Cl-:1]"}, "about": "An equilibrium in water at 25 °C and infinite dilution, of the sort that decides what wet etches, cleans and polishes dissolve and keep in solution. A complex here has one central atom, and is given in its lowest form found, with whatever number of bound waters that has. Ions and ligands are crossed to fill series, so many of these species would really precipitate, polymerise or react further, or form too slowly to be seen, and none of that is considered.", "series": ["Binding of Cl⁻, to give M(III) with 5 × chloride, at a net charge of −2", "Binding of L, with a charge of −1, to give Rh(III) with 5 × L, at a net charge of −2", "Binding of Cl⁻, to give Rh(III) with n × chloride, at a net charge of +3 − n"], "method": {"solvent": "There are two models of the water, both inside a continuum. The fuller one gives each solute 12 explicit outer waters, beyond any that are bound to its centre. The other has no outer waters. The continuum has no hydrogen bonds, and hydrates small or highly charged ions too weakly, so without outer waters a reaction that neutralises charge is often too favourable by many powers of ten.", "structures": "The learned potential OrbMol-v2, with a cheap continuum and corrections from DFT, searched the number of bound waters, the donors, the protons' places, the shape and the conformation. The lowest forms were then relaxed in B3LYP-D4 by PySCF, in C-PCM water with SMD's radii, with def2-SVP on H to F, def2-TZVP on heavier atoms (less the main groups' f functions), and diffuse functions on N, chalcogens and halogens. They were ranked by their free energy in ωB97M-V, the main method, less 8 kJ/mol for each bound water, which is our estimate of its gain from outer waters. The lowest was given outer waters, as were any close second and any likely form with one or two more bound waters, which may last only among outer ones. The lowest of those was then taken, by that method and the potential's vibrations, or by DFT's own where those were in doubt. It's used in every method. The model with no outer waters uses the form from which that cluster was begun, which needn't be its own lowest. Except under its clusters, a species is described below as it is with no outer waters.", "outer_waters": "The learned potential searched about 250 arrangements of the outer waters on that form, and B3LYP-D4 relaxed the whole of the likeliest cluster in which the solute keeps its protons and ligands. Its vibrations are from one-sided differences of DFT's forces, less the potential's estimate of their anharmonic error. A solute X has the chemical potential of X(H₂O)₁₂, less that of (H₂O)₁₂ at a twelfth of the liquid's concentration. One minimum so stands for the liquid's many arrangements. Bound waters may come off as it relaxes, which leaves more than 12 outer ones, and those further ones are subtracted at water's own chemical potential. The solute's conformation isn't searched again among the waters, so it may keep an inner hydrogen bond that they would really open. A free ligand, or an ion with only water's ligands, usually has the mean of two or three independent searches. Any CCSD(T) value with outer waters is ωB97M-V's, plus what CCSD(T) changes in the reaction without them, in which each proton is for this counted as H₃O⁺ less H₂O. There is none if a species has another form among the waters.", "free_energies": "All methods share the terms for nuclear motion: a rigid rotor with B3LYP-D4's unscaled harmonic vibrations, from differences of its forces, with Grimme's free-rotor entropy for modes under about 100 cm⁻¹. Small imaginary wavenumbers, which waters' nearly free turns often give, count as real. The terms include the spin's multiplicity and the symmetry number, which for a complex and its clusters is that of its donors on the nearest ideal polyhedron, halved if it's chiral and its ligand isn't. A linear complex has the whole molecule's, if that is larger. Other forms, conformers and orbital degeneracy aren't counted. Solutes are at 1 mol/L, and water is the pure liquid.", "stand_ins": "So it searched again, with a closed-shell element standing in for the centre, for the forms and outer waters of [RhCl₄(H₂O)₂]⁻, and for the forms and outer waters of [RhCl₅(H₂O)]²⁻. DFT relaxed both results with the real element, and the second was taken if it was clearly lower or a new form.", "energies": "Final energies are single points by PySCF, in the def2-TZVPD basis with density fitting, in SMD's continuum of water at 25 °C, with SMD18's radii for Br and I and at least 2 Å for each metal. Elements past Kr have def2's scalar-relativistic core potentials, and there is no other relativity, no spin–orbit coupling and no counterpoise correction. The second continuum is C-PCM, with 1.2 times the van der Waals radii (1.32 Å for H, and at least 2.4 Å for metals) and no surface tensions. The values in a vacuum are on the same structures. There most ions with two or more negative charges don't bind their last electrons, which only the basis holds in. CCSD(T) is a composite estimate of its basis limit in a vacuum, with ωB97M-V's solvation energy added: Hartree–Fock in quadruple zeta, MP2's correlation extrapolated from triple and quadruple zeta (both by PySCF), and Psi4's DLPNO-CCSD(T) less its local MP2 in triple zeta, with its normal cut-offs, but for a tight one on pairs and looser ones on triples. The bases are jun-cc-pV(n+d)Z for H, B to F and Al to Cl, cc-pwCVnZ for the d block, and aug-cc-pwCVnZ less its highest diffuse shell for the heavier p block, with core potentials from Cu on. The d block's outer cores and the heavier p block's d shells are correlated, and other cores are frozen. On 14 small reactions of ours, the local approximation was 0.014 eV (0.6% of their mean size) from canonical CCSD(T) on average, and at most 0.04 eV (3%), and bound every complex a little too weakly.", "water": "With outer waters, a water molecule's chemical potential is the step from (H₂O)₁₂ to (H₂O)₁₃, by the means of about 16 searches of each. Without them, it's that of one molecule in the continuum, at 55.34 mol/L.", "properties": "Charges, spins and Wiberg's bond orders are of ωB97M-V's orbitals in SMD, in intrinsic atomic orbitals that are built on the free atoms' Hartree–Fock orbitals. The frontier levels are that calculation's too, where the lowest empty one is often a diffuse state, and the dipole is about the centre of mass.", "tests": "Of 464 species that were searched again with twice the starts, 13 came out over 14 kJ/mol lower with outer waters, which is 2.5 powers of ten in a constant, and 13 as much higher. The largest fall was 25 kJ/mol. Of 925 searches of outer waters on ions that had several, 1 ended over 25 kJ/mol above their middle one, or the lower of two. Such a stray is left out, but wouldn't be noticed in a complex with a ligand, which nearly always has only one. In 189 reactions with no outer waters, ωB97M-V/def2-QZVPPD was 2.9 kJ/mol from the main method on average (4.2% of their free energies' mean size). In 189 reactions with no outer waters, ωB97M-V by Psi4 was 0.9 kJ/mol from the main method on average (1.3% of their free energies' mean size).", "runs": "The runs below include those on rival forms, whose warnings needn't apply to the forms that are used."}, "results": [{"model": "with 12 outer waters", "equation": "[RhCl₄(H₂O)₂]⁻ + Cl⁻ ⇌ [RhCl₅(H₂O)]²⁻ + H₂O", "known_error": "Against 553 binding constants that were measured, or follow from measured constants, ωB97M-V's values with 12 outer waters were 2.5 powers of ten off on average (50% of their mean size), with a mean error of +1.8. The other methods' average misses were: PBE0-D3(BJ) 3.3, r²SCAN-D4 2.9, CCSD(T) 2.5 (on 131). Between like-charged cases that differ only in the ion or the ligand, the 2741 changes were off by 67% of their measured mean size, and 92% of the 1754 of a power of ten or more had the right sign. Within one oxidation state, the 2708 changes were off by 67% of their measured mean size, and 92% of the 1736 of a power of ten or more had the right sign. The check of ωB97M-V, whose marks were 2 powers of ten, 50% and 85%, was missed. For the 270 with a ligand that we class, like this one, as binding by one donor, the mean error was +0.3, with a standard deviation of 1.9. For the 12 with this case's charges, the mean error was −0.8, with a standard deviation of 2.0. For the 39 with this ligand, the mean error was −1.0, with a standard deviation of 2.0. Too few have this ion to give an error for those.", "scatter": "Independent searches of one solute's outer waters scatter by about 6 kJ/mol, which here is a standard deviation of about 1.5 in the value.", "log₁₀ K of binding": {"ωB97M-V": -1.9, "PBE0-D3(BJ)": -1.1, "r²SCAN-D4": -1.9, "CCSD(T)": -1.1}, "agreement": "The 4 methods agree in sign, and span 0.8, or 42% of ωB97M-V's value. They share the structures and the model of the water, whose errors aren't in that spread."}, {"model": "with no outer waters", "equation": "[RhCl₄(H₂O)₂]⁻ + Cl⁻ ⇌ [RhCl₅(H₂O)]²⁻ + H₂O", "known_error": "Against 553 binding constants that were measured, or follow from measured constants, ωB97M-V's values with no outer waters were 9.3 powers of ten off on average (185% of their mean size), with a mean error of +9.3. The other methods' average misses were: PBE0-D3(BJ) 10.0, r²SCAN-D4 10.1, LC-ωPBE-D3(BJ) 10.4, CCSD(T) 9.1 (on 188). Between like-charged cases that differ only in the ion or the ligand, the 2741 changes were off by 121% of their measured mean size, and 93% of the 1754 of a power of ten or more had the right sign. Within one oxidation state, the 2708 changes were off by 120% of their measured mean size, and 93% of the 1736 of a power of ten or more had the right sign. The check of ωB97M-V, whose marks were 2 powers of ten, 50% and 85%, was missed. For the 270 with a ligand that we class, like this one, as binding by one donor, the mean error was +6.9, with a standard deviation of 5.1. For the 12 with this case's charges, the mean error was +3.5, with a standard deviation of 5.4. For the 39 with this ligand, the mean error was +8.3, with a standard deviation of 4.2. Too few have this ion to give an error for those.", "log₁₀ K of binding": {"ωB97M-V": 2.8, "PBE0-D3(BJ)": 3.3, "r²SCAN-D4": 3.2, "LC-ωPBE-D3(BJ)": 2.8, "CCSD(T)": 3.6}, "agreement": "The 5 methods agree in sign, and span 0.8, or 29% of ωB97M-V's value. They share the structures and the model of the water, whose errors aren't in that spread.", "in_another_continuum": {"ωB97M-V in C-PCM": 2.5}}], "free_energy's_parts_kJ_per_mol": {"ωB97M-V energy in a vacuum": 196.7, "ωB97M-V SMD solvation": -210.3, "B3LYP-D4 nuclear motion, with spin and symmetry": -2.5, "total with no outer waters": -16.1, "ωB97M-V change to the model with outer waters": 26.8, "total with 12 outer waters": 10.7}, "species": [{"species": "[RhCl₄(H₂O)₂]⁻", "spin": "singlet", "spins_tried": ["singlet"], "coordination_number": 6, "shape": "octahedral", "opposite_each_other": ["Cl and Cl", "Cl and H₂O", "Cl and H₂O"], "bonds_to_the_centre": [{"donor": "Cl", "B3LYP-D4_lengths_Å": [2.333, 2.334, 2.378, 2.385], "ωB97M-V_bond_orders": [0.58, 0.58, 0.47, 0.45]}, {"donor": "H₂O", "B3LYP-D4_lengths_Å": [2.136, 2.139], "ωB97M-V_bond_orders": [0.24, 0.24]}], "ωB97M-V_charges_e": {"Rh": 1.02, "Cl, on average": -0.59, "H₂O, on average": 0.16}, "most_positive_proton": {"on": "O", "ωB97M-V_charge_e": 0.435, "B3LYP-D4_bond_length_Å": 0.973}, "ωB97M-V_levels_eV": {"highest filled": -9.232, "lowest empty": -0.199}, "ωB97M-V_dipole_D": 12.4, "ωB97M-V_SMD_solvation_energy_kJ_per_mol": -277.8, "CCSD_T1_diagnostic": 0.0208, "B3LYP-D4_zero_point_energy_kJ_per_mol": 144.7, "symmetry_number": 2, "searched": {"relaxations by the learned potential": 352, "constitutions ranked by DFT": 11, "forms that DFT began to relax": 18}, "its_clusters_with_outer_waters": [{"hydrogen_bonds_given_to_the_outer_waters": 4, "hydrogen_bonds_taken_from_them": 7, "ωB97M-V_charge_on_them_e": 0.02, "B3LYP-D4_bonds_to_the_centre_Å": {"Cl": [2.353, 2.356, 2.391, 2.395], "H₂O": [2.083, 2.124]}, "ωB97M-V_chemical_potential_less_that_with_no_outer_waters_kJ_per_mol": -14.9}]}, {"species": "Cl⁻", "spin": "singlet", "ωB97M-V_most_negative_donor's_charge_e": -1.0, "ωB97M-V_levels_eV": {"highest filled": -8.9, "lowest empty": 2.17}, "ωB97M-V_dipole_D": 0.0, "ωB97M-V_SMD_solvation_energy_kJ_per_mol": -269.7, "CCSD_T1_diagnostic": 0.0066, "B3LYP-D4_zero_point_energy_kJ_per_mol": 0.0, "symmetry_number": 1, "its_clusters_with_outer_waters": [{"hydrogen_bonds_given_to_the_outer_waters": 0, "hydrogen_bonds_taken_from_them": 4, "ωB97M-V_charge_on_them_e": -0.25, "ωB97M-V_chemical_potential_less_that_with_no_outer_waters_kJ_per_mol": -32.2}, {"hydrogen_bonds_given_to_the_outer_waters": 0, "hydrogen_bonds_taken_from_them": 4, "ωB97M-V_charge_on_them_e": -0.27, "ωB97M-V_chemical_potential_less_that_with_no_outer_waters_kJ_per_mol": -30.5}, {"hydrogen_bonds_given_to_the_outer_waters": 0, "hydrogen_bonds_taken_from_them": 4, "ωB97M-V_charge_on_them_e": -0.26, "ωB97M-V_chemical_potential_less_that_with_no_outer_waters_kJ_per_mol": -31.9}]}, {"species": "[RhCl₅(H₂O)]²⁻", "spin": "singlet", "spins_tried": ["singlet"], "coordination_number": 6, "shape": "octahedral", "opposite_each_other": ["Cl and Cl", "Cl and Cl", "Cl and H₂O"], "bonds_to_the_centre": [{"donor": "Cl", "B3LYP-D4_lengths_Å": [2.344, 2.393, 2.394, 2.402, 2.402], "ωB97M-V_bond_orders": [0.56, 0.46, 0.46, 0.44, 0.44]}, {"donor": "H₂O", "B3LYP-D4_lengths_Å": [2.146], "ωB97M-V_bond_orders": [0.24]}], "ωB97M-V_charges_e": {"Rh": 0.96, "Cl, on average": -0.62, "H₂O": 0.14}, "most_positive_proton": {"on": "O", "ωB97M-V_charge_e": 0.422, "B3LYP-D4_bond_length_Å": 0.975}, "ωB97M-V_levels_eV": {"highest filled": -8.944, "lowest empty": 0.049}, "ωB97M-V_dipole_D": 7.54, "ωB97M-V_SMD_solvation_energy_kJ_per_mol": -727.0, "CCSD_T1_diagnostic": 0.0208, "B3LYP-D4_zero_point_energy_kJ_per_mol": 81.3, "symmetry_number": 4, "searched": {"relaxations by the learned potential": 352, "constitutions ranked by DFT": 6, "forms that DFT began to relax": 11}, "B3LYP-D4_harmonic_wavenumbers_cm⁻¹": "99 124 126 136 142 144 159 172 176 181 256 271 283 284 311 356 650 698 1598 3677 3746", "B3LYP-D4_atoms_Å": "Rh 0.000 0.000 0.000; Cl -0.127 -2.247 -0.817; Cl -0.633 -0.746 2.184; Cl -0.095 2.274 0.767; Cl 0.424 0.773 -2.234; Cl 2.280 -0.217 0.500; O -2.077 0.246 -0.483; H -2.331 1.105 -0.098; H -2.102 0.393 -1.446", "its_clusters_with_outer_waters": [{"hydrogen_bonds_given_to_the_outer_waters": 2, "hydrogen_bonds_taken_from_them": 9, "ωB97M-V_charge_on_them_e": -0.32, "B3LYP-D4_bonds_to_the_centre_Å": {"Cl": [2.356, 2.39, 2.391, 2.399, 2.402], "H₂O": [2.126]}, "ωB97M-V_chemical_potential_less_that_with_no_outer_waters_kJ_per_mol": -28.7}], "the_first_cluster's_B3LYP-D4_atoms_Å": "Rh 0.000 0.000 0.000; Cl -0.656 -2.111 -0.912; Cl -1.359 -0.400 1.941; Cl 0.570 2.144 0.914; Cl 1.339 0.387 -1.942; Cl 1.840 -1.020 1.059; O -1.643 0.901 -1.004; H -1.506 1.880 -1.158; H -1.755 0.491 -1.913; O 6.597 0.361 2.436; H 7.356 0.868 2.760; H 5.842 1.001 2.457; O -4.008 0.541 0.401; H -3.551 0.331 1.236; H -3.246 0.769 -0.180; O -4.368 -1.479 -3.270; H -5.082 -0.824 -3.304; H -4.278 -1.712 -2.309; O -3.879 -2.049 -0.642; H -2.902 -2.123 -0.667; H -4.031 -1.166 -0.230; O 0.819 3.327 -3.060; H 0.972 2.400 -2.776; H 1.585 3.818 -2.677; O -1.253 3.534 -1.300; H -0.746 3.557 -0.467; H -0.543 3.561 -1.994; O 2.468 0.627 3.685; H 1.604 1.024 3.938; H 2.247 0.101 2.886; O 4.472 2.106 2.467; H 4.177 2.187 1.534; H 3.728 1.648 2.928; O -1.864 -0.346 -3.344; H -2.779 -0.720 -3.392; H -1.321 -1.084 -3.010; O -0.150 1.509 4.209; H -0.201 2.420 3.880; H -0.530 0.974 3.478; O 3.466 2.364 -0.179; H 3.579 1.592 -0.758; H 2.534 2.279 0.128; O 3.042 4.522 -1.888; H 2.811 5.279 -1.328; H 3.257 3.796 -1.256"}], "run_times": ["a search by a learned potential (OrbMol-v2, with a cheap continuum), with single points and forces by B3LYP-D4 in C-PCM water in PySCF, 2 runs (9 to 14 atoms): 84 to 222 s each on 8 vCPUs (AMD EPYC).", "relaxation of the likeliest forms by B3LYP-D4 in C-PCM water, in PySCF, 4 runs (9 to 14 atoms): 143 to 425 s each on 8 vCPUs (AMD EPYC).", "a search by a learned potential (OrbMol-v2, with a cheap continuum and a closed-shell stand-in for the centre), with single points and forces by B3LYP-D4 in C-PCM water in PySCF, 2 runs (9 to 11 atoms): 134 to 189 s each on 8 vCPUs (AMD EPYC).", "a search by a learned potential (OrbMol-v2, with a cheap continuum), with single points by B3LYP-D4 in C-PCM water in PySCF (3 atoms): 18 s on 8 vCPUs (AMD EPYC).", "relaxation of the likeliest forms by B3LYP-D4 in C-PCM water, in PySCF (3 atoms): 17 s on 4 vCPUs (AMD EPYC).", "vibrations by B3LYP-D4 in C-PCM water, in PySCF (3 atoms): 5 s on 4 vCPUs (AMD EPYC).", "def2-TZVPD single points in PySCF, in four functionals in SMD water, and in ωB97M-V also in C-PCM and a vacuum, 6 runs (1 to 11 atoms): 9 to 454 s each on 4 vCPUs (AMD EPYC, Intel Xeon).", "vibrations by B3LYP-D4 in C-PCM water, in PySCF, 2 runs (9 to 11 atoms): 97 to 140 s each on 16 vCPUs (AMD EPYC, Intel Xeon).", "a search of outer waters by a learned potential (OrbMol-v2, with a cheap continuum), 5 runs (37 to 47 atoms): 419 to 724 s each on 32 vCPUs (AMD EPYC).", "relaxation with outer waters by B3LYP-D4 in C-PCM water, in PySCF, 7 runs (37 to 47 atoms): 310 to 1,124 s each on 16 vCPUs (AMD EPYC, Intel Xeon).", "a search of outer waters by a learned potential (OrbMol-v2, with a cheap continuum), with a closed-shell stand-in for the centre, 2 runs (45 to 47 atoms): 1,001 to 1,148 s each on 32 vCPUs (AMD EPYC).", "vibrations with outer waters by B3LYP-D4 in C-PCM water, in PySCF, 7 runs (37 to 47 atoms): 642 to 1,983 s each on 32 vCPUs (AMD EPYC).", "def2-TZVPD single points in PySCF, in three functionals in SMD water, 2 runs (45 to 47 atoms): 1,349 to 1,773 s each on 16 vCPUs (AMD EPYC, Intel Xeon).", "single point by B3LYP-D4 in C-PCM water, in PySCF (1 atoms): 11 s on 4 vCPUs (AMD EPYC).", "def2-TZVPD single points in PySCF, in three functionals in SMD water, 3 runs (37 atoms): 535 to 639 s each on 8 vCPUs (AMD EPYC, Intel Xeon)."]}